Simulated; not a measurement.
{"formula": "VSe2", "space_group": "P-3m1", "property": "formation and cohesive energy", "units": {"formation energy": "eV per atom", "cohesive energy": "eV per atom"}, "notes": ["These energies are for 0 K, without zero-point motion, and without spin–orbit coupling unless their method names it.", "The starting structure is a calculated one from the Materials Project, with 3 atoms in the primitive cell.", "Each ground state has the lowest of a few collinear magnetic orders, which needn't be the real crystal's.", "A method without structure_from relaxed the crystal itself. Its time sums all of its runs on this crystal, with any search of magnetic orders. A method with structure_from starts from that ground state, whose runs its time leaves out, and so does one with relaxed_again_from, which then relaxes the crystal by its own method. Runs on elements and free atoms, which many crystals share, are mostly left out too. Machines differ, so like runs' times can differ severalfold. K-points are counted before symmetry."], "notes_on_several_methods": [{"methods": ["AM05", "BLYP", "PBE", "PBEsol", "revPBE", "RPBE", "BEEF-vdW", "optB86b-vdW", "optB88-vdW", "PBE+D3", "rev-vdW-DF2", "revPBE+D3", "rVV10", "vdW-DF-cx", "vdW-DF2", "vdW-DF3-opt2", "LAK", "MS2", "revTPSS", "r²SCAN", "r²SCAN+D3", "r²SCAN+D4", "r²SCAN+rVV10", "SCAN"], "note": "The ground state's runs didn't search the filling of the open d or f shell, so a state of lower energy, perhaps with a gap, may have been missed."}], "calculated": {"the local density approximation": [{"method": "LDA", "program": "our DFT code", "notes": ["Its PAW files were made for PBE, and in tests two programs' LDA formation energies typically differed by 0.01 eV per atom, and by 0.02 in oxides."], "values": {"formation energy": -0.735}, "magnetic_order": "none", "vCPU_hours": 0.28, "longest_run": "Our DFT code, LDA relaxation (3 atoms, 4,400 k-points, spin-polarised, 5 steps): 20 s on 16 vCPUs (Intel Xeon)"}], "GGAs": [{"method": "AM05", "program": "VASP 6.6.1", "caution": "Some of these results are doubtful; see the notes after them.", "values": {"formation energy": -0.712}, "magnetic_order": "ferromagnetic, undecided", "notes_on_the_results": {"notes": ["Its relaxation moved far from the starting structure, so its bonding may differ from the real crystal's."]}}, {"method": "BLYP", "program": "our DFT code", "caution": "Some of these results are doubtful; see the notes after them.", "values": {"formation energy": -0.681}, "magnetic_order": "ferromagnetic, undecided", "vCPU_hours": 1.8, "longest_run": "Our DFT code, BLYP relaxation (12 atoms, 96 k-points, spin-polarised, cell with vacuum, 18 steps): 1.7 min on 16 vCPUs (Intel Xeon)", "notes_on_the_results": {"notes": ["Its relaxation moved far from the starting structure, so its bonding may differ from the real crystal's.", "Its layers, chains or molecules are all but unbound in this functional, so its volume probably depends on where the relaxation stopped."]}}, {"method": "PBE", "program": "our DFT code", "values": {"formation energy": -0.7}, "magnetic_order": "antiferromagnetic, undecided", "vCPU_hours": 1.2, "longest_run": "Our DFT code, PBE relaxation (12 atoms, 1,000 k-points, spin-polarised, 4 steps): 2.1 min on 16 vCPUs (Intel Xeon)"}, {"method": "PBEsol", "program": "our DFT code", "values": {"formation energy": -0.726}, "magnetic_order": "antiferromagnetic, undecided", "vCPU_hours": 0.64, "longest_run": "Our DFT code, PBEsol relaxation (3 atoms, 4,356 k-points, spin-polarised, 6 steps): 38 s on 16 vCPUs (Intel Xeon)"}, {"method": "revPBE", "program": "our DFT code", "caution": "Some of these results are doubtful; see the notes after them.", "values": {"formation energy": -0.663}, "magnetic_order": "antiferromagnetic, undecided", "vCPU_hours": 2.2, "longest_run": "Our DFT code, revPBE relaxation (12 atoms, 120 k-points, spin-polarised, 14 steps): 1.8 min on 16 vCPUs (Intel Xeon)", "notes_on_the_results": {"notes": ["Its relaxed structure has space group P2_1/m.", "Its layers, chains or molecules are all but unbound in this functional, so its volume probably depends on where the relaxation stopped."]}}, {"method": "RPBE", "program": "our DFT code", "caution": "Some of these results are doubtful; see the notes after them.", "values": {"formation energy": -0.651}, "magnetic_order": "antiferromagnetic, undecided", "vCPU_hours": 2.9, "longest_run": "Our DFT code, RPBE single point with band energies (12 atoms, 800 k-points, bands at 204 k-points, spin-polarised): 4.0 min on 16 vCPUs (Intel Xeon)", "notes_on_the_results": {"notes": ["Its relaxed structure has space group P2_1/m.", "Its layers, chains or molecules are all but unbound in this functional, so its volume probably depends on where the relaxation stopped."]}}], "GGAs with dispersion forces": [{"method": "BEEF-vdW", "program": "VASP 6.6.1", "values": {"formation energy": -0.657}, "magnetic_order": "ferromagnetic, undecided"}, {"method": "optB86b-vdW", "program": "VASP 6.6.1", "values": {"formation energy": -0.715}, "magnetic_order": "ferromagnetic, undecided"}, {"method": "optB88-vdW", "program": "VASP 6.6.1", "values": {"formation energy": -0.717}, "magnetic_order": "ferromagnetic, undecided"}, {"method": "PBE+D3", "program": "our DFT code", "values": {"formation energy": -0.688}, "magnetic_order": "antiferromagnetic, undecided", "vCPU_hours": 0.56, "longest_run": "Our DFT code, PBE+D3 relaxation (6 atoms, 2,178 k-points, spin-polarised, 7 steps): 33 s on 16 vCPUs (Intel Xeon)"}, {"method": "rev-vdW-DF2", "program": "VASP 6.6.1", "values": {"formation energy": -0.712}, "magnetic_order": "ferromagnetic, undecided"}, {"method": "revPBE+D3", "program": "our DFT code", "values": {"formation energy": -0.681}, "magnetic_order": "antiferromagnetic, undecided", "vCPU_hours": 0.6, "longest_run": "Our DFT code, revPBE+D3 relaxation (3 atoms, 4,356 k-points, spin-polarised, 6 steps): 23 s on 16 vCPUs (Intel Xeon)"}, {"method": "rVV10", "program": "VASP 6.6.1", "values": {"formation energy": -0.626}, "magnetic_order": "ferromagnetic, undecided"}, {"method": "vdW-DF-cx", "program": "VASP 6.6.1", "values": {"formation energy": -0.724}, "magnetic_order": "antiferromagnetic, undecided"}, {"method": "vdW-DF2", "program": "VASP 6.6.1", "values": {"formation energy": -0.648}, "magnetic_order": "ferromagnetic, undecided"}, {"method": "vdW-DF3-opt2", "program": "VASP 6.6.1", "values": {"formation energy": -0.715}, "magnetic_order": "ferromagnetic, undecided"}], "meta-GGAs": [{"method": "LAK", "program": "VASP 6.6.1", "values": {"formation energy": -0.733}, "magnetic_order": "ferromagnetic, undecided", "notes_on_the_results": {"notes": ["Its formation energy is from bcc V (space group Im-3m, antiferromagnetic in LAK, unlike the real metal) and trigonal Se (space group P3_121)."]}}, {"method": "MS2", "program": "VASP 6.6.1", "notes": ["In our tests on magnetic metals, MS2's runs in VASP on one structure settled in states up to 0.17 eV per atom apart."], "values": {"formation energy": -0.768}, "magnetic_order": "ferromagnetic, undecided", "notes_on_the_results": {"notes": ["Its relaxed structure has space group C2/m."]}}, {"method": "revTPSS", "program": "VASP 6.6.1", "notes": ["In our tests this functional took one or more elements, which it isn't run on, to energies that seem too low by over 0.1 eV per atom. A compound could do the same."], "values": {"formation energy": -0.735}, "magnetic_order": "ferromagnetic, undecided"}, {"method": "r²SCAN", "program": "our DFT code", "values": {"formation energy": -0.839, "cohesive energy": 4.08}, "magnetic_order": "ferromagnetic, undecided", "vCPU_hours": 1.7, "longest_run": "Our DFT code, r²SCAN relaxation (12 atoms, 192 k-points, spin-polarised, 7 steps): 1.7 min on 16 vCPUs (Intel Xeon)"}, {"method": "r²SCAN", "program": "VASP 6.6.1", "values": {"formation energy": -0.843, "cohesive energy": 4.08}, "magnetic_order": "ferromagnetic, undecided"}, {"method": "r²SCAN+D3", "program": "our DFT code", "values": {"formation energy": -0.83}, "magnetic_order": "ferromagnetic, undecided", "vCPU_hours": 2.0, "longest_run": "Our DFT code, r²SCAN+D3 relaxation (12 atoms, 1,152 k-points, spin-polarised, 6 steps): 2.5 min on 16 vCPUs (Intel Xeon)"}, {"method": "r²SCAN+D4", "program": "our DFT code", "values": {"formation energy": -0.849}, "magnetic_order": "ferromagnetic, undecided", "vCPU_hours": 1.4, "longest_run": "Our DFT code, r²SCAN+D4 relaxation (6 atoms, 800 k-points, spin-polarised, 5 steps): 56 s on 16 vCPUs (Intel Xeon)"}, {"method": "r²SCAN+rVV10", "program": "our DFT code", "values": {"formation energy": -0.846, "cohesive energy": 4.29}, "magnetic_order": "ferromagnetic, undecided", "vCPU_hours": 1.6, "H100_GPU_hours": 0.0014, "longest_run": "Our DFT code, r²SCAN+rVV10 relaxation (12 atoms, 1,152 k-points, spin-polarised, 4 steps): 2.4 min on 16 vCPUs (AMD EPYC)"}, {"method": "SCAN", "program": "VASP 6.6.1", "values": {"formation energy": -0.791}, "magnetic_order": "ferromagnetic, undecided", "notes_on_the_results": {"notes": ["Its formation energy is from bcc V (space group Im-3m, ferromagnetic in SCAN, unlike the real metal) and trigonal Se (space group P3_121)."]}}], "hybrid functionals": [{"method": "HSE06", "program": "our DFT code", "values": {"formation energy": -0.897}, "magnetic_order": "antiferromagnetic", "vCPU_hours": 100, "longest_run": "Our DFT code, HSE06 relaxation (6 atoms, 96 k-points, spin-polarised, 8 steps): 4.5 h on 16 vCPUs (AMD EPYC)", "notes_on_the_results": {"notes": ["Its formation energy is from bcc V (space group Im-3m, ferromagnetic in the lowest state that our search found in HSE06, unlike the real metal; the moments lower it by about 35 meV per atom) and trigonal Se (space group P3_121)."]}}, {"method": "HSE06+D3", "program": "our DFT code", "values": {"formation energy": -0.869}, "magnetic_order": "antiferromagnetic", "vCPU_hours": 26, "H100_GPU_hours": 0.0014, "longest_run": "Our DFT code, HSE06+D3 relaxation (6 atoms, 225 k-points, spin-polarised, 10 steps): 46 min on 16 vCPUs (AMD EPYC)", "notes_on_the_results": {"notes": ["Its relaxed structure has space group C2/m.", "Its formation energy is from bcc V (space group Im-3m, ferromagnetic in the lowest state that our search found in HSE06+D3, unlike the real metal; the moments lower it by about 35 meV per atom) and trigonal Se (space group P3_121)."]}}, {"method": "HSEsol", "program": "our DFT code", "values": {"formation energy": -0.892}, "magnetic_order": "antiferromagnetic, undecided", "vCPU_hours": 21, "longest_run": "Our DFT code, HSEsol relaxation (6 atoms, 225 k-points, spin-polarised, 7 steps): 34 min on 16 vCPUs (AMD EPYC)", "notes_on_the_results": {"notes": ["Its formation energy is from bcc V (space group Im-3m, ferromagnetic in the lowest state that our search found in HSEsol, unlike the real metal) and trigonal Se (space group P3_121)."]}}, {"method": "r²SCAN0", "program": "our DFT code", "values": {"formation energy": -1.027}, "magnetic_order": "antiferromagnetic", "vCPU_hours": 29, "longest_run": "Our DFT code, r²SCAN0 relaxation (6 atoms, 225 k-points, spin-polarised, 10 steps): 70 min on 16 vCPUs (AMD EPYC)", "notes_on_the_results": {"notes": ["Its relaxed structure has space group C2/m.", "Its formation energy is from bcc V (space group Im-3m, ferromagnetic in the lowest state that our search found in r²SCAN0, unlike the real metal) and trigonal Se (space group P3_121)."]}}]}, "without_a_value": [{"methods": ["PBE+U in our DFT code"], "why": "It ran, and gave no value of this that we count."}, {"methods": ["B3LYP in our DFT code"], "why": "It gave no result. It was stopped before it finished."}]}